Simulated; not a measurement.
{"formula": "SrTiSi3O9", "space_group": "P-6c2", "property": "Pockels effect", "method": {"name": "r²SCAN perturbation theory for χ⁽²⁾, the Raman tensors, the Born charges and the vibrations at Γ, in a clamped cell at 0 K and at low optical frequency", "program": "The DFT code, with our own scripts for combining those by Veithen, Gonze and Ghosez's formula", "known_error": "In our tests on ten bulk crystals with gaps over 1.5 eV in r²SCAN, a main entry was typically 16% from the measured one and 0.6 to 1.3 times it, but three or four times off against films of AlN and GaN, and other entries were rougher."}, "notes": ["r is in Voigt's notation, with x along a and z along c. Symmetry gives the entries that aren't listed, and all change sign in the inverted crystal.", "Each largest value is over all polarisations of the light and directions of the field. The field's sense, which isn't given, is the one that makes r positive, and its parts' signs follow that.", "A field E changes the refractive index n by −n³rE/2.", "The remaining notes are on the crystal's structure and ground state.", "In a wide-gap oxide of Ti, V, Nb, Ta, Mo or W, the gap in r²SCAN is typically 0 to 15% below the measured edge of absorption, by our tests."], "structure": {"cell": {"a": 6.515, "c": 9.82}, "sites": [["Sr", "2a", 0, 0, 0], ["Ti", "2c", "1/3", "2/3", 0], ["Si", "6k", 0.4383, 0.0429, 0.25], ["O", "6k", 0.4104, 0.2791, 0.25], ["O", "12l", 0.0978, 0.4086, 0.1124]], "relaxed_in": "r²SCAN", "starting_structure": "a guess, made by putting other elements into a known structure and scaling its cell"}, "values": {"largest_r_pm_per_V": 1.47, "largest_n3r_pm_per_V": 7.68, "largest_n3r_over_the_permittivity_along_the_field_pm_per_V": 0.75, "of_the_largest_r": {"light_polarised": "along a", "field": "at θ = 90° from z and φ = 90° from x", "electrons_part_pm_per_V": 0.36, "ions_part_pm_per_V": 1.11, "clamped_permittivity_along_the_field": 10.2, "vibrations_that_give_most": [{"frequency_cm-1": 117, "part_pm_per_V": 0.42, "kinetic_energy": "74% on Sr and 16% on O"}, {"frequency_cm-1": 369, "part_pm_per_V": 0.3, "kinetic_energy": "85% on O and 14% on Si"}, {"frequency_cm-1": 156, "part_pm_per_V": 0.25, "kinetic_energy": "61% on O and 38% on Si"}]}, "r_pm_per_V": {"r22": -1.47}, "electrons_parts_pm_per_V": {"r22": -0.36}, "ions_parts_pm_per_V": {"r22": -1.11}, "refractive_indices_for_light_polarised": {"across c": 1.736, "along c": 1.801}}, "ground_state": {"method": "r²SCAN", "program": "dft", "energy_above_hull_meV_per_atom": 8, "magnetic_order": "none"}, "notes_on_the_results": {"notes": ["The electrons' response keeps r²SCAN's own gap, which is about 3.7 eV on its k-mesh, though a mesh can miss the band edges. The cell is clamped, as above its acoustic resonances, so the part that a piezoelectric strain adds is left out.", "The product n³r is largest for about the same light and field as r.", "The ratio of n³r to the clamped permittivity along the field is largest for about the same light and field as r."]}, "run_times": {"this_property": ["r²SCAN DFPT Raman tensors and χ⁽²⁾ with their ground state (28 atoms, 18 k-points, further k-points of its own for the field's response): 88 s on 16 vCPUs (Intel Xeon).", "r²SCAN DFPT Γ-point phonons, permittivity and Born charges with their ground state (28 atoms, 48 k-points, further k-points of its own for the field's response): 87 s on 16 vCPUs (Intel Xeon).", "Together these used 47 vCPU-minutes."]}}